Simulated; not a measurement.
{"formula": "Rb2Ni(SeO4)2·6H2O", "space_group": "P2_1/c", "property": "Bader charges", "method": {"name": "r²SCAN+U (U = 2.4 eV on Ni), with Bader's analysis of the density", "program": "our DFT code", "known_error": "In our tests on over 100 crystals, our DFT code's and VASP's mean charges of an element differed by 0.01 e in the median, and by about 0.3 e at most, in perchlorates, where our DFT code's match a calculation with all the electrons."}, "notes": ["Sites are numbered by element in the order of the structure's list, and are given only where an element's atoms differ by 0.05 e or more.", "A Bader charge is not an oxidation state: in a salt it's usually smaller, and in an alloy it also counts how the atoms share the space.", "Our own script averages the atoms' charges, and gives any maximum of the density on a bond between two like atoms of a non-metal or metalloid to those atoms.", "The remaining notes are on the crystal's structure and ground state.", "In our tests on oxides of divalent Mn or Ni, the gap in r²SCAN with a U was mostly too narrow, by up to 1.8 eV.", "r²SCAN+U can choose the wrong magnetic order, or give one to a crystal that really has none."], "caution": "The crystal's structure or ground state is in some doubt; see the notes after the results.", "structure": {"cell": {"a": 6.348, "b": 12.548, "c": 9.255, "beta": 105.22}, "sites": [["Rb", "4e", 0.343, 0.1553, 0.6359], ["Ni", "2a", 0, 0, 0], ["H", "4e", 0.0018, 0.6821, 0.6432], ["H", "4e", 0.0715, 0.5932, 0.7659], ["H", "4e", 0.0911, 0.1246, 0.2401], ["H", "4e", 0.3121, 0.0883, 0.2051], ["H", "4e", 0.3355, 0.5543, 0.4052], ["H", "4e", 0.3227, 0.6379, 0.5269], ["Se", "4e", 0.2693, 0.6369, 0.0945], ["O", "4e", 0.0269, 0.1078, 0.8339], ["O", "4e", 0.0378, 0.6802, 0.124], ["O", "4e", 0.1606, 0.1104, 0.1592], ["O", "4e", 0.2233, 0.5643, 0.9417], ["O", "4e", 0.294, 0.5625, 0.4995], ["O", "4e", 0.4029, 0.5627, 0.2364], ["O", "4e", 0.4252, 0.7395, 0.0811]], "relaxed_in": "r²SCAN+U (U = 2.4 eV on Ni)", "starting_structure": "a measured one from the Crystallography Open Database"}, "values": {"mean_charges_e": {"Rb": 0.9, "Ni": 1.42, "H": 0.64, "Se": 2.95, "O": -1.2}, "charges_of_unlike_sites_e": {"O1": -1.26, "O2": -1.16, "O3": -1.25, "O4": -1.15, "O5": -1.26, "O6": -1.15, "O7": -1.16}, "mean_basin_volumes_Å3": {"Rb": 27.3, "Ni": 9.0, "H": 1.7, "Se": 8.7, "O": 17.9}}, "ground_state": {"method": "r²SCAN+U", "program": "our DFT code", "energy_above_hull_meV_per_atom": 0, "magnetic_order": "ferromagnetic", "kind_of_order_is_decided_in_this_method": false}, "notes_on_the_results": {"notes": ["The remaining notes are on the crystal's structure and ground state.", "The magnetic order is undecided, since the lowest states are too close to rank with confidence."]}, "run_times": {"this_property": ["Our DFT code, r²SCAN+U single point with Bader charges (62 atoms, 63 k-points, spin-polarised): 2.7 min on 16 vCPUs (AMD EPYC)."]}}